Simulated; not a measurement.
{"film": "IrSi", "face": "IrSi(011)", "precursor": "IrCl(CO)3", "co_reactants": ["SiH2Cl2"], "about": "A calculated cycle of thermal atomic layer deposition (ALD), in growth on one face of the film itself, so it says nothing of nucleation on another material. Its values are calculated, and use a measurement only where they say so. The precursor and the process may never have been tried, and volatility wasn't calculated. * marks an adsorbed species, (g) a gas and (s) a solid. Formulas show which atoms are joined, and no multiple bonds.", "caveat": "In rev-vdW-DF2's tests of this slab with Cl, CO and an adatom, a finer k-mesh than the energies' moved an energy of adsorption by up to 0.03 eV (1.6%), and more held layers by 0.07 eV (4.1%), where the percentages are of those energies' mean size.", "series": ["Thermal ALD on IrSi(011) with SiH2Cl2, in which the metal's precursor changes", "Thermal ALD on IrSi(011) from IrCl(CO)3, in which the co-reactant changes", "Thermal ALD from IrCl(CO)3 and SiH2Cl2, in which the film or its face changes"], "conditions": "IrCl(CO)3 at 10 Pa for 2 s, then SiH2Cl2 at 100 Pa for 10 s, each followed by 5 s in vacuum.", "method": {"slab": "The slab was cut from the crystal at rev-vdW-DF2's lattice (a = 5.556, b = 3.295, c = 6.265 Å), and is 7.4 Å thick, with its lowest 50% of atoms held and Si outermost. In rev-vdW-DF2 it had the lowest surface energy, by only 1 to 3%, of 38 endings of 9 low-index faces that aren't polar, each in its smallest cell, at chemical potentials midway between those of the film's equilibria with its two neighbouring solids.", "dft": "Plane-wave PAW DFT in our DFT code. Each adsorbed fragment and each step was calculated alone on a slab about 11 to 14 Å wide. Learned potentials proposed poses and paths, and rev-vdW-DF2 gave the structures and the adsorbates' harmonic vibrations. r²SCAN+rVV10, optB88-vdW and RPBE are single points on those. optB88-vdW is close kin to rev-vdW-DF2, so their agreement shows little. RPBE has no dispersion, and can leave a molecule unbound on those structures, which acts as a false barrier to its landing, so its kinetics means little for bulky precursors.", "network": "The steps were listed by rule: the loss of each ligand, the scissions of small fragments, chosen transfers of H and of ligands, and the ways to volatile products. A step outside that list may be faster. A metal complex or silane that any of our cycles doses is taken only in the pose in which it lands, even where a step makes it on the face. Some have a form that is lower by 0.2 to about 2 eV, so such a step can be far too slow. No step here joins C* to C2*, which can matter. ", "rates": "Harmonic transition-state theory, on the adsorbates' own modes less a saddle's lowest, with those under 50 cm⁻¹ raised to that, and ideal gases with their full entropy. There's no tunnelling, and equivalent paths count once. Diffusion and a molecule's landing in its adsorbed state are assumed to have no barrier. An atom joins or leaves a solid, with no barrier, as a bare adatom. On a flat face a lone one usually lies well above the solid, so the last ligand may leave more easily at a real step or island. A metal atom can also do so with one of the face's O, as at a kink, and in a further run with one halogen. Either can give etching, which may or may not be real. Where DFT's layers of a compound film's own elements, or of Al or Zn, gather into islands, atoms also pass straight between those and the solids, which can speed etching as well as growth, though a step's values are a lone adatom's. Other atoms first have to leave theirs.", "simulation": "Our own mean-field rate equations, with 15 sites a nm² and nothing fitted to measurements, ran from the clean face for up to 100 cycles. Residues can go on building up for thousands, so even a growth that isn't marked as still changing may later fall, or stop. By-products never return, one with a metal, Si or B but no C or H leaves no faster than its vapour pressure in that functional allows (where it isn't also a reactant, and the calculated solids and 100 Pa of O2 can make it up; RPBE's is often many powers of ten above the others', and can give false etching), and the face keeps its structure. In a cycle, residues stay on top and block the face, and a solid that their chemical potentials favour is only noted. The precursor was also run by itself, on the steps that all its cycles on this face share, and once more with its metal's carbides, nitrides, oxides and phosphides free to grow and one atomic layer of the film within reach. Any carbon of its own can also become graphite, with no barrier, in a third such run, and in no other. In those three its own O, and its N except on a nitride, are crowded as its other fragments are. No other solid has a surface of its own, so the model can miss the growth of an oxide that ends a real window. The cycles ended sooner only where they repeated exactly, or were very slow to integrate. Any others are marked as still changing if their deposit varied by over 5% plus 0.005 atoms a nm² in the last 30, unless they swing. A swing's mean can depend on the time steps. The metal and each calculated compound of the film's two elements can grow, with no barrier to nucleation or to mixing, though a bare metal atom reaches a compound only through its pure solid, and one atomic layer of the earlier film can react in each cycle, or in the whole of a reactant's run by itself. Many windows rest on that depth. Si or B that nothing takes up stays adsorbed, so its dose limits itself by assumption. Bare foreign adatoms that are under 1e-20 a site name no solid, unless the face also holds islands of them, or bare carbon chains. A gas whose solids weren't calculated is assumed to have another halide's vapour pressure: IrCl3 takes IrI3's. In rev-vdW-DF2 at 300 °C, 37 pairs of one metal's like chlorides, bromides and iodides, of which at least one was under 100 Pa, differed by a mean 0.8 powers of ten (6% of the free energy of vaporisation), and Mo's and Rh's fluorides by up to 4.", "crowding": "A fragment's binding weakens as in DFT's layers of it, or of one with the same two or more atoms other than H, and steeply beyond the densest, which a small cell can make too sharp for a large ligand. Any other, and NH3, is raised by the layer's spreading pressure times its van der Waals footprint, and if it's volatile by at most its binding. Any attraction in DFT's layers is left out, unless single atoms gather into islands. A gas with a calculated vapour pressure counts as volatile above 1e-4 Pa, a sharp switch that can itself start or stop the growth. Only this cycle's own layers lend their curves, so another cycle on this face may crowd the same fragment differently. A molecule that may lie on top of the layer takes almost no room, so one that evaporates slowly can pile up past a layer. A metal complex's saddle is raised as its reactants are, and any other by the mean of its two sides. There are no hydrogen bonds between unlike species, so NH3 and H2O are hindered too much. In 5678 of our rev-vdW-DF2 calculations of a fragment or a saddle in a layer of another, made after this rule was chosen, the mean rise was 0.52 eV, and 0.80 eV by this rule, whose mean error was 0.50 eV (77% of the rises' mean size). 40% of those layers were of O, CO, Cl or F, and 75% on pure metals. A full layer can jam, since a step's products need their whole size in it, which can give a false lack of growth. Growth can be very sensitive to those sizes: making one residue 7% smaller cut one cycle's a hundredfold, and giving fragments that differ only in H their own sizes, in place of one, moved some onsets by over 200 K, in several functionals alike. The model also assumes that H crowds only H, that bare metal atoms crowd only each other, that a co-reactant's own O, N, halogen, Si, B, Al or Zn species crowd only each other (but for O beside a halide or oxide precursor), and that all the rest crowd each other. In DFT's layers those groups do crowd each other. The assumption stands in for a real layer's defects and for reactions on top of it, so the groups' amounts can add up to more than a real face holds. One further run has a single group."}, "checks_against_measurements": ["This model missed our pass mark against published processes (70% of each outcome right, and temperatures within 50 K, better than guessing their median and 75% in order). So did an earlier version, whose cases guided its changes. It ran at its own doses, on flat faces, and is fitted to no case, but wasn't built blind to any. Growth counted, self-limited or not, at any temperature that the paper tried, unless one foreign solid stayed favoured. The figures are rev-vdW-DF2's. Its new cases are too few for a pass. Of 6 processes that grew the metal, it grew it in 3, but all of those are just old cases with one more dose. In 6 that grew an oxide or a nitride, it grew no metal, but nothing else either. For 7 precursors, its temperatures of decomposition were a mean 219 K from the published ones (42% of the absolute temperature; +162 K with its sign), or 120 K (23%; +40 K) if their carbon can become graphite, against 85 K for guessing their median. Many of the published ones are only upper bounds, and one is disputed. On the old cases, which are no test of the changes, it grew the metal in 19 of the 24 that did (RPBE in 4, and rev-vdW-DF2 in 2 if every adsorbate crowds every other), and wrongly in 3 of the 11 that didn't. It was off by 78 K (16%; +58 K) in 18 lowest reported temperatures of growth, against 47 K for guessing, and by 267 K (50%; +255 K) in 8 of decomposition, or 126 K (24%; +37 K) with graphite, against 86 K. Temperatures outside 50 to 650 °C count as those ends, and without graphite 9 of the 15 precursors didn't decompose below 650 °C. Most of the processes that grew the metal burn the ligands of Ru, Rh or Ir, and none confirms the model's growth from a chloride, or of a silicide or an aluminide.", "Against the tabulated enthalpies of 26 whole reactions of 12 precursors (halides, carbonyls and RuO₄), for each molecule of precursor, the mean absolute error was 1.57 eV (47% of the mean size) in rev-vdW-DF2, 1.59 (47%) in r²SCAN+rVV10, 1.94 (57%) in optB88-vdW and 1.76 (52%) in RPBE. Every one was too far uphill in every method, so the methods' spread doesn't show this error. VASP repeated three of them in all but RPBE, and was a further 0.05 to 0.36 eV uphill (2% to 13% of the error). In rev-vdW-DF2, 93 differences between them of over 0.3 eV (5.1 on average) were 15% off, and 95% had the right sign. So rev-vdW-DF2 missed our pass mark (0.5 eV and 15%). For 3 that burn two precursors' ligands, the mean absolute error was 5.53 eV (8.9% of the mean size) in rev-vdW-DF2, 4.46 (7.1%) in r²SCAN+rVV10, 5.67 (9.1%) in optB88-vdW and 4.88 (7.8%) in RPBE. So rev-vdW-DF2 missed our pass mark (the same).", "Against 15 barriers of small molecules on Ru, Rh, Ir and NiAl, derived from measurements (three are those of functionals that match molecular beams, one of them RPBE), the mean absolute error was 0.41 eV (46% of the mean size) in rev-vdW-DF2, 0.50 (55%) in r²SCAN+rVV10, 0.35 (39%) in optB88-vdW and 0.16 (18%) in RPBE. On average rev-vdW-DF2 put the 7 from the gas 0.56 eV (77%) too low, the 5 splittings on the surface 0.29 eV (31%) too low and the 3 recombinations 0.28 eV (22%) too high. In rev-vdW-DF2, 29 differences between them of over 0.2 eV (0.87 on average) were 58% off, and 86% had the right sign. So rev-vdW-DF2 missed our pass mark (0.2 eV and 25%, with differences under 50% off and 85% right in sign). RPBE met it. Trends between faces are barely tested. No measured case had a halogen, a precursor or a large ligand, or was on Mo or a silicide.", "Against 9 binding energies of H, O and small molecules on Ru, Rh and Ir, derived from measurements, the mean absolute error was 0.33 eV (29% of the mean size) in rev-vdW-DF2, 0.49 (43%) in r²SCAN+rVV10, 0.33 (29%) in optB88-vdW and 0.29 (25%) in RPBE. In rev-vdW-DF2, all of them were too strong. RPBE's error is mostly that of NH₃ and two alkanes, which it binds too weakly or not at all. In rev-vdW-DF2, 7 differences between them of over 0.2 eV (0.61 on average) were 25% off, and 100% had the right sign. So rev-vdW-DF2 missed our pass mark (0.2 eV and 25%, with differences under 50% off and 85% right in sign). Trends between faces are barely tested. No measured case had a halogen, a precursor or a large ligand, or was on Mo or a compound."], "this_network": {"fragments": 60, "steps": {"with a saddle": 82, "with no saddle on their lowest proposed path": 7, "with an estimated top": 4, "dropped, since a fragment of theirs falls apart by itself": 1}, "layers": 16}, "how_steps_are_given": "Each functional's list is the reaction energy and the barrier (electronic, in eV), and log10 of the rate constant per second at 200, 300 and 400 °C. All are for the bare face, and count from reactants that lie apart, so crowding changes them. A rate is the constant times each reactant's coverage, and a landing's is for one site at its dose's pressure. The bonds and the prefactor are rev-vdW-DF2's, and the prefactor goes with the electronic barrier at 300 °C. The lists of fastest steps rank only scissions, chosen transfers and desorption, and not additions or most other reverse steps, which may be faster.", "cycle": {"simulation": "rev-vdW-DF2's at 325 °C", "outcome": "self-limited growth; a dose converts or removes nearly all of the main solid within reach, so the amounts may depend on that assumed depth", "its last cycle's balance for each Ir atom, to two figures, without traces but with side reactions, which an endless supply of gas can make huge": "IrCl(CO)3(g) + 1.6 SiH2Cl2(g) → 0.023 Ir3Si4(s) + 0.007 Ir3Si5(s) + 0.056 Ir4Si5(s) + 0.69 IrSi(s) + 0.13 SiCl4(g) + 0.35 SiCl2(g) + 3 CO(g) + 0.13 H2(g) + 2.9 HCl(g)", "route": "One closed route along that cycle's net flows, for one unit of IrSi. Others run beside it, so its net reaction needn't be the balance.", "net": {"reaction": "IrCl(CO)3(g) + 3/2 SiH2Cl2(g) → IrSi(s) + 1/2 SiCl2(g) + 3 CO(g) + 3 HCl(g)", "electronic energy, and free energy at 200, 300 and 400 °C with each gas at 1 bar, in eV": {"rev-vdW-DF2": [2.69, -0.05, -0.57, -1.09], "r²SCAN+rVV10": [2.94, 0.2, -0.33, -0.85], "optB88-vdW": [2.92, 0.17, -0.35, -0.87], "RPBE": [2.8, 0.06, -0.47, -0.99]}, "agreement": "The functionals agree on the sign at 300 °C, where they differ by up to 0.24 eV, or 56% of its mean size.", "by_other_methods": {"about": "Enthalpy at 298 K, partly from measurement. The gases and the solid's free atoms are in each method, in Gaussians, with rev-vdW-DF2's vibrations. The atoms condense by their elements' measured enthalpies of sublimation (CRC Handbook, 2000), and a compound forms from its elements in rev-vdW-DF2. It has no spin–orbit coupling, whose lowering of a heavy atom would put deposition further downhill. No rate or simulation uses it. Against the tabulated enthalpies of 12 reductions of gaseous halides and oxides by H₂, the mean absolute error was 0.46 eV (20% of the mean size) in ωB97M-V, 0.55 (23%) in ωB97M(2) and 0.35 (15%) in CCSD(T). So ωB97M-V missed our pass mark (0.5 eV and 15%). On the 26 reactions by which the slabs' methods were checked, the mean absolute error was 0.72 eV (21% of the mean size) in ωB97M-V, 0.85 (25%) in ωB97M(2) and 0.32 (9.4%) in CCSD(T). On the 3 that burn ligands, the mean absolute error was 1.68 eV (2.7% of the mean size) in ωB97M-V, 1.68 (2.7%) in ωB97M(2) and 0.32 (2.1%) in CCSD(T) (on the 1 that gave a value). No scored case had Rh or Ir.", "enthalpy_at_25_°C_eV": {"CCSD(T)": 2.02, "ωB97M-V": 1.9, "ωB97M(2)": 2.62}}}, "doses": [{"dose": "IrCl(CO)3", "sum": "IrCl(CO)3(g) → Ir(s) + 3 CO(g) + Cl*", "steps": [{"step": "IrCl(CO)3(g) → IrCl(CO)3*", "rev-vdW-DF2": [-2.97, 0.0, 3.7, 3.6, 3.6], "r²SCAN+rVV10": [-3.44, 0.0, 3.7, 3.6, 3.6], "optB88-vdW": [-2.88, 0.0, 3.7, 3.6, 3.6], "RPBE": [-1.57, 0.0, 3.7, 3.6, 3.6]}, {"step": "IrCl(CO)3* → IrCl(CO)2* + CO*", "rev-vdW-DF2": [-0.51, 0.05, 12.1, 12.2, 12.3], "r²SCAN+rVV10": [-0.6, 0.02, 12.4, 12.5, 12.5], "optB88-vdW": [-0.44, 0.06, 12.0, 12.2, 12.2], "RPBE": [-0.65, 0.01, 12.5, 12.6, 12.6], "bonds_at_the_saddle": "Ir–C 2.55 Å", "log10_prefactor": 12.7}, {"step": "IrCl(CO)2* → IrCl(CO)* + CO*", "rev-vdW-DF2": [0.07, 0.61, 5.7, 6.8, 7.6], "r²SCAN+rVV10": [0.25, 0.71, 4.7, 5.9, 6.9], "optB88-vdW": [0.07, 0.59, 5.9, 6.9, 7.7], "RPBE": [0.4, 0.77, 4.0, 5.4, 6.4], "bonds_at_the_saddle": "Ir–C 2.88 Å", "log10_prefactor": 12.1}, {"step": "IrCl(CO)* → IrCl* + CO*", "rev-vdW-DF2": [0.6, 1.1, 1.0, 3.1, 4.5], "r²SCAN+rVV10": [0.7, 1.13, 0.8, 2.9, 4.3], "optB88-vdW": [0.57, 1.07, 1.4, 3.3, 4.7], "RPBE": [0.64, 0.84, 3.8, 5.4, 6.5], "bonds_at_the_saddle": "Ir–C 2.62 Å", "log10_prefactor": 12.8}, {"step": "IrCl* → Ir* + Cl*", "rev-vdW-DF2": [0.05, 0.32, 8.8, 9.4, 9.8], "r²SCAN+rVV10": [0.04, 0.36, 8.3, 9.0, 9.5], "optB88-vdW": [0.03, 0.34, 8.6, 9.3, 9.7], "RPBE": [-0.02, 0.36, 8.4, 9.1, 9.5], "bonds_at_the_saddle": "Ir–Cl 2.75 Å", "log10_prefactor": 12.2}, {"step": "CO* → CO(g)", "times": "3", "rev-vdW-DF2": [1.51, 1.51, 0.9, 3.5, 5.4], "r²SCAN+rVV10": [1.62, 1.62, -0.3, 2.5, 4.5], "optB88-vdW": [1.44, 1.44, 1.6, 4.1, 5.9], "RPBE": [1.07, 1.07, 5.5, 7.3, 8.6], "log10_prefactor": 16.8}, {"step": "Ir* → Ir(s)", "reaction_energy_eV": {"rev-vdW-DF2": -1.2, "r²SCAN+rVV10": -1.33, "optB88-vdW": -1.1, "RPBE": -1.08}}]}, {"dose": "SiH2Cl2", "sum": "Ir(s) + 3/2 SiH2Cl2(g) + Cl* → IrSi(s) + 1/2 SiCl2(g) + 3 HCl(g)", "steps": [{"step": "SiH2Cl2(g) → SiH2Cl2*", "times": "3/2", "rev-vdW-DF2": [-0.44, 0.0, 4.9, 4.9, 4.8], "r²SCAN+rVV10": [-0.51, 0.0, 4.9, 4.9, 4.8], "optB88-vdW": [-0.49, 0.0, 4.9, 4.9, 4.8], "RPBE": [0.24, 0.24, -1.1, -0.4, 0.1]}, {"step": "SiH2Cl2* → SiHCl2* + H*", "times": "3/2", "rev-vdW-DF2": [-1.63, 0.04, 11.9, 12.0, 12.0], "r²SCAN+rVV10": [-1.97, 0.01, 12.2, 12.2, 12.2], "optB88-vdW": [-1.38, 0.09, 11.3, 11.5, 11.6], "RPBE": [-1.35, 0.13, 10.9, 11.1, 11.3], "bonds_at_the_saddle": "Si–H 1.57 Å", "log10_prefactor": 12.3}, {"step": "SiHCl2* → SiCl2* + H*", "times": "3/2", "rev-vdW-DF2": [-0.29, 0.45, 8.6, 9.4, 9.9], "r²SCAN+rVV10": [-0.38, 0.48, 8.2, 9.1, 9.7], "optB88-vdW": [-0.28, 0.39, 9.1, 9.9, 10.4], "RPBE": [-0.27, 0.43, 8.7, 9.5, 10.1], "bonds_at_the_saddle": "Si–H 3.04 Å", "log10_prefactor": 13.3}, {"step": "SiCl2* → SiCl* + Cl*", "rev-vdW-DF2": [-0.03, 0.36, 9.1, 9.8, 10.2], "r²SCAN+rVV10": [-0.03, 0.39, 8.7, 9.4, 10.0], "optB88-vdW": [0.01, 0.38, 8.9, 9.6, 10.1], "RPBE": [-0.24, 0.28, 9.9, 10.4, 10.8], "bonds_at_the_saddle": "Si–Cl 3.60 Å", "log10_prefactor": 12.9}, {"step": "SiCl2* → SiCl2(g)", "times": "1/2", "rev-vdW-DF2": [3.03, 3.03, -14.1, -8.7, -5.0], "r²SCAN+rVV10": [3.56, 3.56, -19.7, -13.4, -8.9], "optB88-vdW": [2.96, 2.96, -13.4, -8.2, -4.5], "RPBE": [2.25, 2.25, -5.9, -1.9, 0.9], "log10_prefactor": 17.9}, {"step": "SiCl* → Cl* + Si*", "rev-vdW-DF2": [-0.21, 0.41, 8.2, 9.0, 9.5], "r²SCAN+rVV10": [-0.24, 0.5, 7.3, 8.2, 8.8], "optB88-vdW": [-0.2, 0.36, 8.8, 9.5, 9.9], "RPBE": [-0.13, 0.58, 6.4, 7.5, 8.2], "bonds_at_the_saddle": "Si–Cl 2.14 Å", "log10_prefactor": 12.6}, {"step": "3 Ir(s) + Si* → Ir3Si(s)", "times": "1/3", "reaction_energy_eV": {"rev-vdW-DF2": -0.91, "r²SCAN+rVV10": -1.09, "optB88-vdW": -0.86, "RPBE": -0.95}}, {"step": "1/2 Ir3Si(s) + Si* → 3/2 IrSi(s)", "times": "2/3", "reaction_energy_eV": {"rev-vdW-DF2": -0.74, "r²SCAN+rVV10": -0.88, "optB88-vdW": -0.78, "RPBE": -0.75}}, {"step": "Cl* + H* → HCl*", "times": "3", "rev-vdW-DF2": [1.39, 1.47, -1.6, 1.0, 2.8], "r²SCAN+rVV10": [1.67, 1.75, -4.6, -1.4, 0.7], "optB88-vdW": [1.33, 1.43, -1.2, 1.3, 3.1], "RPBE": [1.32, 1.55, -2.4, 0.3, 2.2], "bonds_at_the_saddle": "Cl–H 1.55 Å", "log10_prefactor": 13.9}, {"step": "HCl* → HCl(g)", "times": "3", "rev-vdW-DF2": [0.34, 0.34, 10.9, 11.4, 11.7], "r²SCAN+rVV10": [0.39, 0.39, 10.3, 10.9, 11.4], "optB88-vdW": [0.36, 0.36, 10.6, 11.2, 11.6], "RPBE": [0.0, 0.0, 13.0, 13.1, 13.1], "log10_prefactor": 14.4}]}]}, "competing_reactions": {"fastest_steps_of_each_reactant_and_ligand": {"IrCl(CO)3*": [{"step": "IrCl(CO)3* → Ir(CO)3* + Cl*, with no saddle by assumption", "note": "Many starts of IrCl(CO)3* fell apart as they relaxed on the learned potential PET-MAD, so the simulation lets it split and rejoin with no saddle, beside any path that has one. DFT didn't test that.", "reaction_energy_eV": {"rev-vdW-DF2": -0.9, "r²SCAN+rVV10": -1.04, "optB88-vdW": -0.7, "RPBE": -0.76}}, {"step": "IrCl(CO)3* → IrCl(CO)2* + CO*", "values": "as above"}, {"step": "IrCl(CO)3* → Ir(CO)3* + Cl*", "rev-vdW-DF2": [-0.9, 0.3, 8.2, 8.8, 9.1], "r²SCAN+rVV10": [-1.04, 0.27, 8.6, 9.1, 9.4], "optB88-vdW": [-0.7, 0.44, 6.7, 7.5, 8.0], "RPBE": [-0.76, 0.55, 5.6, 6.6, 7.3], "bonds_at_the_saddle": "Ir–Cl 2.86 Å", "log10_prefactor": 11.4}, {"step": "IrCl(CO)3* → IrCl(CO)3(g)", "rev-vdW-DF2": [2.97, 2.97, -12.9, -7.5, -3.8], "r²SCAN+rVV10": [3.44, 3.44, -17.9, -11.7, -7.4], "optB88-vdW": [2.88, 2.88, -12.0, -6.8, -3.2], "RPBE": [1.57, 1.57, 1.9, 4.7, 6.6], "log10_prefactor": 18.5}], "SiH2Cl2*": [{"step": "SiH2Cl2* → SiH2Cl* + Cl*", "note": "Its lowest proposed path had no saddle. Any further barrier is the height of a pose on that path over the lowest one. In DFT further bonds parted beyond its top.", "rev-vdW-DF2": [-1.77, 0.02, 13.0, 13.1, 13.1], "r²SCAN+rVV10": [-2.05, 0.03, 12.8, 13.0, 13.1], "optB88-vdW": [-1.59, 0.01, 13.0, 13.1, 13.1], "RPBE": [-1.56, 0.0, 13.0, 13.1, 13.1], "log10_prefactor": 13.3}, {"step": "SiH2Cl2* → SiH2Cl2(g)", "rev-vdW-DF2": [0.44, 0.44, 11.6, 12.3, 12.8], "r²SCAN+rVV10": [0.51, 0.51, 10.9, 11.7, 12.2], "optB88-vdW": [0.49, 0.49, 11.2, 11.9, 12.4], "RPBE": [-0.24, 0.0, 13.0, 13.1, 13.1], "log10_prefactor": 16.2}, {"step": "SiH2Cl2* → SiHCl2* + H*", "values": "as above"}], "CO*": [{"step": "CO* → CO(g)", "values": "as above"}, {"step": "CO* → C* + O*", "rev-vdW-DF2": [1.82, 2.46, -13.0, -8.5, -5.4], "r²SCAN+rVV10": [1.65, 2.65, -15.1, -10.2, -6.8], "optB88-vdW": [1.86, 2.35, -11.9, -7.6, -4.6], "RPBE": [1.94, 2.48, -13.2, -8.7, -5.5], "bonds_at_the_saddle": "C–O 2.24 Å", "log10_prefactor": 13.1}]}, "the_precursor_alone": {"about": "One dose and purge of the precursor on the clean face at 400 °C, in rev-vdW-DF2's simulation.", "gases_given_off_less_taken_up_per_nm2": {"CO(g)": 110, "IrCl(CO)3(g)": -35, "SiCl2(g)": 2.8, "Cl2(g)": 2.4, "SiCl4(g)": 1.6}, "left_on_each_nm2": {"Cl*": 9.1, "SiCl3*": 3.0}, "doubt": "For its gases to leave at 400 °C, the model's crowding has to weaken their binding: Cl2's by at least 2.2 eV. On a real face they may stay, or react in another way.", "one_of_its_routes": "IrCl(CO)3(g) → Ir(s) + 3 CO(g) + Cl*", "steps": [{"step": "IrCl(CO)3(g) → IrCl(CO)3*", "values": "as above"}, {"step": "IrCl(CO)3* → IrCl(CO)2* + CO*", "values": "as above"}, {"step": "IrCl(CO)2* → IrCl(CO)* + CO*", "values": "as above"}, {"step": "IrCl(CO)* → IrCl* + CO*", "values": "as above"}, {"step": "IrCl* → Ir* + Cl*", "values": "as above"}, {"step": "CO* → CO(g)", "times": "3", "values": "as above"}, {"step": "Ir* → Ir(s)", "values": "as above"}]}, "by_thermodynamics": {"about": "Each reactant's most favourable overall reaction by itself or with the film, whatever its rate, among the calculated solids and this network's gases, by rev-vdW-DF2's free energy at 300 °C.", "IrCl(CO)3": {"reaction": "25/8 IrSi(s) + IrCl(CO)3(g) → 11/8 Ir3Si(s) + 3/2 SiO2(s) + 3 C(s) + 1/4 SiCl4(g)", "electronic energy, and free energy at 200, 300 and 400 °C with each gas at 1 bar, in eV": {"rev-vdW-DF2": [-7.73, -6.29, -6.01, -5.73], "r²SCAN+rVV10": [-8.45, -7.01, -6.74, -6.45], "optB88-vdW": [-7.94, -6.5, -6.23, -5.94], "RPBE": [-5.47, -4.04, -3.76, -3.48]}, "agreement": "The functionals agree on the sign at 300 °C, where they differ by up to 2.98 eV, or 52% of its mean size."}, "SiH2Cl2": {"reaction": "2 IrSi(s) + SiH2Cl2(g) → 1/2 Ir4Si5(s) + 1/2 SiCl4(g) + H2(g)", "electronic energy, and free energy at 200, 300 and 400 °C with each gas at 1 bar, in eV": {"rev-vdW-DF2": [-0.34, -0.47, -0.5, -0.52], "r²SCAN+rVV10": [-0.38, -0.51, -0.53, -0.55], "optB88-vdW": [-0.29, -0.42, -0.44, -0.46], "RPBE": [-0.22, -0.35, -0.37, -0.39]}, "agreement": "The functionals agree on the sign at 300 °C, where they differ by up to 0.16 eV, or 35% of its mean size."}}, "decomposition_in_the_gas": {"method": "Single points in Gaussian bases in our DFT code, on PBE0-D3(BJ) structures, for the single steps that a search with the learned potential OrbMol-v2 found likeliest. Saddles have transition-state theory's rates, and bonds that break without one a ceiling, from rejoining at every collision. The rates are for 10 Pa of the vapour in 100 Pa of N2, and are forward ones alone, so less is lost where the products rejoin. Surfaces, chains and routes of several steps aren't counted, and can be far faster. Against 5 measured rates of silanes' and aluminium alkyls' eliminations at high pressure, the rates were off by a mean factor of 18.1 in ωB97M-V, 19.8 in PBE0-D3(BJ) and 86.0 in r²SCAN-D4. As free-energy barriers, in ωB97M-V, 8 differences between them of over 0.2 eV (0.68 on average) were 29% off, and 100% had the right sign. So ωB97M-V missed our pass mark (tenfold, with differences under 50% off and 85% right in sign). No transition metal's rate was checked, nor the slowing at low pressure. These rates aren't in the simulation.", "IrCl(CO)3": {"fastest_at_400_°C": "IrCl(CO)3 → IrCl(CO)2 + CO", "log10 of a ceiling on the calculated channels' forward rate per second at 200, 300 and 400 °C": {"ωB97M-V": [0.7, 2.7, 3.9], "PBE0-D3(BJ)": [-0.1, 2.1, 3.5], "r²SCAN-D4": [0.0, 2.2, 3.6], "ωB97M(2)": [0.2, 2.4, 3.7], "CCSD(T)": [1.0, 2.9, 4.1]}}, "SiH2Cl2": {"fastest_at_400_°C": "SiH2Cl2 → SiHCl + HCl", "log10 of the calculated channels' forward rate per second at 200, 300 and 400 °C": {"ωB97M-V": [-18.9, -13.3, -9.4], "PBE0-D3(BJ)": [-17.4, -12.1, -8.4], "r²SCAN-D4": [-18.2, -12.7, -8.9], "ωB97M(2)": [-19.7, -14.0, -10.0], "CCSD(T)": [-19.3, -13.6, -9.7]}}}}, "simulated_growth": {"about": "Simulated every 25 °C. Growth is the metal's atoms a nm² in the last cycle, and counts from 0.15. It's unlimited, as in chemical vapour deposition, if it's over 30 or if a dose of the precursor by itself still deposits over a quarter as much after 200 to 1,900 s of it, on the shared steps, which lack any traps or routes that this cycle's add. That deposit may then still be changing, by tenfold or more. What one reactant deposits otherwise is named at about that share, and etching is a net loss of the metal. Such rates assume an endless supply of gas. Self-limited growth needn't be saturated, since the cycle may clear the residues that stop a reactant by itself. A window is where growth is self-limited, the metal's share of the deposit is within 9 at.% of the film's, the precursor doesn't go on depositing with its residues, and no foreign solid is named. One is named only if it's favoured at the end of every dose (in unlimited growth, of the precursor's), among the elements and the incomplete set of compounds, nearly all binary, that were calculated. The face also has to hold over one atom a nm² of each of its foreign elements, even if only in whole ligands, so a solid may be favoured within a window too. Of several, the one that gains most for each of its atoms is named, though another may be more stable. Where the cycles swing, and no solid passes that test in all of them, one that passes it in over half of them is named. All four functionals put every checked deposition from a halide, a carbonyl or RuO4 too far uphill, by about half of its enthalpy's mean size, so a lack of growth, or etching, may be false even where they agree.", "doubt": "At 350 °C in rev-vdW-DF2; 425 to 450 °C in r²SCAN+rVV10; 300 to 325 °C in optB88-vdW; 550 to 650 °C in RPBE the deposit's ratio of Si to Ir is over an eighth off 1, so some or all of it is another silicide or the metal, though it counts as IrSi. Any metal from the precursor by itself grows at this compound face's rates, though it would soon cover the face, so such growth may be false. The precursor's carbon has no sink in the model's main runs, so any that stays shuts the face, and limits the growth by assumption. A lack of deposition by the precursor alone, or a window's upper end, is therefore no sign that it's stable. In the other limit, if its carbon can also become graphite with no barrier, which may be too easy, the precursor alone first goes on depositing at 325 °C in rev-vdW-DF2. Only bare C atoms and chains become graphite, so any other fragments can jam the face, and delay that by over 100 K. In rev-vdW-DF2 at 300 to 400 °C a dose converts or removes nearly all of the main solid in the one layer within reach, so with a deeper reach it might go on. Near or below the simulated amounts of Cl*, DFT's layers rebuild the face or react, so their saturation is unsure, and a real face may go on reacting. Whether rev-vdW-DF2 has a window rests on which adsorbates are assumed to crowd each other.", "rev-vdW-DF2": {"outcomes": {"50 to 125 °C": "no growth of IrSi", "150 to 275 °C": "self-limited growth, off the film's composition", "300 to 325 °C": "self-limited growth; a dose converts or removes nearly all of the main solid within reach, so the amounts may depend on that assumed depth", "350 °C": "unlimited growth; a dose converts or removes nearly all of the main solid within reach, so the amounts may depend on that assumed depth", "375 to 575 °C": "unlimited growth, off the film's composition; a dose converts or removes nearly all of the main solid within reach, so the amounts may depend on that assumed depth", "600 to 650 °C": "unlimited growth, off the film's composition"}, "°C": [100, 150, 200, 250, 300, 350, 400], "Ir in a cycle": [0, 0.33, 0.76, 1.9, 13, 35, 67], "Si in a cycle": [0, 0, 0, 0, 13, 42, 110], "Ir from the precursor alone, with no sink for its carbon": [0, 0, 0.023, 0.013, 0.064, 0.63, 5.1], "Ir from the precursor alone, if its residues can form solids, and its carbon graphite, with no barrier": [0, 0, 0.023, 0.013, 0.064, 0.63, 5.1], "C left in broken ligands by its first dose": [0, 0, 0, 0, 0, 0, 0], "at_125_°C_where_the_cycles_give_no_growth": {"left_on_each_nm2": {"SiCl2*": 4.4, "H*": 3.0, "Ir(CO)2*": 2.3, "Ir(CO)*": 1.1}, "most_limiting_step": "The face is still slowly filling with Cl, of which the doses remove less than they bring."}}, "r²SCAN+rVV10": {"outcomes": {"50 to 175 °C": "no growth of IrSi", "200 to 325 °C": "self-limited growth, off the film's composition", "350 °C": "self-limited growth, off the film's composition; a dose converts or removes nearly all of the main solid within reach, so the amounts may depend on that assumed depth", "375 to 400 °C": "self-limited growth; a dose converts or removes nearly all of the main solid within reach, so the amounts may depend on that assumed depth", "425 to 450 °C": "unlimited growth; a dose converts or removes nearly all of the main solid within reach, so the amounts may depend on that assumed depth", "475 to 600 °C": "unlimited growth, off the film's composition; a dose converts or removes nearly all of the main solid within reach, so the amounts may depend on that assumed depth", "625 to 650 °C": "unlimited growth, off the film's composition"}, "°C": [100, 150, 200, 250, 300, 350, 400], "Ir in a cycle": [0, 0, 0.69, 2.8, 3.6, 9.6, 29], "Si in a cycle": [0, 0, 0, 0.016, 0, 6.3, 30], "Ir from the precursor alone, with no sink for its carbon": [0, 0, 0, 0.029, 0.017, 0.16, 1.3], "Ir from the precursor alone, if its residues can form solids, and its carbon graphite, with no barrier": [0, 0, 0, 0.029, 0.017, 0.16, 1.3], "where_the_layer_swings_from_cycle_to_cycle_so_that_the_last_ones'_mean_is_given": "475 to 500 °C", "C left in broken ligands by its first dose": [0, 0, 0, 0, 0, 0, 0], "at_175_°C_where_the_cycles_give_no_growth": {"left_on_each_nm2": {"H*": 7.9, "SiCl2*": 4.3, "IrCl(CO)*": 3.3, "Ir(CO)*": 0.45}, "most_limiting_step": "The face is still slowly filling with C and O, of which the doses remove less than they bring."}}, "optB88-vdW": {"outcomes": {"50 to 100 °C": "no growth of IrSi", "125 °C": "self-limited growth, off the film's composition", "150 °C": "no growth of IrSi", "175 to 275 °C": "self-limited growth, off the film's composition", "300 to 350 °C": "self-limited growth; a dose converts or removes nearly all of the main solid within reach, so the amounts may depend on that assumed depth", "375 to 625 °C": "unlimited growth, off the film's composition; a dose converts or removes nearly all of the main solid within reach, so the amounts may depend on that assumed depth", "650 °C": "unlimited growth, off the film's composition"}, "°C": [100, 150, 200, 250, 300, 350, 400], "Ir in a cycle": [0, 0.086, 0.37, 1.3, 13, 27, 51], "Si in a cycle": [0, 0, 0, 0, 12, 30, 85], "Ir from the precursor alone, with no sink for its carbon": [0, 0, 0.0068, 0, 0.018, 0.17, 1.6], "Ir from the precursor alone, if its residues can form solids, and its carbon graphite, with no barrier": [0, 0, 0.0068, 0, 0.018, 0.17, 1.6], "still_changing_in_the_last_cycle": "125 °C", "earlier_cycles_that_did_grow_where_the_last_doesn't,_if_ten_or_more": {"150 °C": 20}, "C left in broken ligands by its first dose": [0, 0, 0, 0, 0, 0, 0], "at_100_°C_where_the_cycles_give_no_growth": {"left_on_each_nm2": {"SiCl2*": 4.3, "H*": 3.5, "Ir(CO)2*": 2.1, "IrCl(CO)*": 1.2}, "most_limiting_step": "The face is still slowly filling with Cl, of which the doses remove less than they bring."}}, "RPBE": {"outcomes": {"50 to 250 °C": "no growth of IrSi", "275 to 350 °C": "self-limited growth, off the film's composition", "375 to 425 °C": "self-limited growth, off the film's composition; a dose converts or removes nearly all of the main solid within reach, so the amounts may depend on that assumed depth", "450 to 500 °C": "self-limited growth; a dose converts or removes nearly all of the main solid within reach, so the amounts may depend on that assumed depth", "525 to 650 °C": "unlimited growth; a dose converts or removes nearly all of the main solid within reach, so the amounts may depend on that assumed depth"}, "°C": [100, 150, 200, 250, 300, 350, 400], "Ir in a cycle": [0, 0, 0.013, 0.095, 0.64, 3.5, 8.6], "Si in a cycle": [0, 0, 0, 0, 0, 0.36, 3.2], "Ir from the precursor alone, with no sink for its carbon": [0, 0.025, 0.02, 0, 0.0052, 0.052, 0.28], "Ir from the precursor alone, if its residues can form solids, and its carbon graphite, with no barrier": [0, 0.025, 0.02, 0, 0.0052, 0.052, 0.28], "earlier_cycles_that_did_grow_where_the_last_doesn't,_if_ten_or_more": {"150 °C": 18, "200 °C": 13, "225 °C": 12}, "C left in broken ligands by its first dose": [0, 0, 0, 0, 0, 0, 0], "at_250_°C_where_the_cycles_give_no_growth": {"left_on_each_nm2": {"Cl*": 5.1, "SiCl3*": 1.5, "SiCl2*": 0.93}, "most_limiting_step": "SiH2Cl2* → SiHCl2* + H*, in the dose and purge of SiH2Cl2. Its barrier on the bare face is 0.13 eV. Made ten times faster both ways, it raises the growth a few cycles later from 0.095 to 0.6, the most of 8 tried that pile up no residue. Over the last 20 of 200 more cycles the mean growth is 0.57 with that haste, and 0.095 without."}}, "rev-vdW-DF2, if every adsorbate crowds every other": {"50 to 300 °C": "no growth of IrSi", "325 to 400 °C": "unlimited growth, off the film's composition", "425 °C": "unlimited growth; a dose converts or removes nearly all of the main solid within reach, so the amounts may depend on that assumed depth", "450 to 475 °C": "unlimited growth, off the film's composition; a dose converts or removes nearly all of the main solid within reach, so the amounts may depend on that assumed depth", "500 °C": "unlimited growth; a dose converts or removes nearly all of the main solid within reach, so the amounts may depend on that assumed depth", "525 to 650 °C": "unlimited growth"}, "rev-vdW-DF2, if a metal atom can join or leave the film with one halogen, as at a kink": {"50 to 125 °C": "no growth of IrSi", "150 to 275 °C": "self-limited growth, off the film's composition", "300 to 325 °C": "self-limited growth; a dose converts or removes nearly all of the main solid within reach, so the amounts may depend on that assumed depth", "350 °C": "unlimited growth; a dose converts or removes nearly all of the main solid within reach, so the amounts may depend on that assumed depth", "375 to 575 °C": "unlimited growth, off the film's composition; a dose converts or removes nearly all of the main solid within reach, so the amounts may depend on that assumed depth", "600 to 650 °C": "unlimited growth, off the film's composition"}}, "one_simulated_cycle": {"about": "Cycle 17 of rev-vdW-DF2's simulation at 325 °C, on each nm². Only the largest amounts are given.", "doses": [{"dose": "IrCl(CO)3", "gases_given_off_less_taken_up": {"CO(g)": 66, "IrCl(CO)3(g)": -22, "SiCl2(g)": 3.4, "SiCl4(g)": 2.9, "Cl2(g)": 0.015}, "left_after_its_purge": {"Cl*": 7.7, "SiCl2*": 2.5, "SiCl3*": 1.3}, "change_in_solids": {"Ir(s)": 23, "IrSi(s)": -4.9, "Ir3Si(s)": 2.0, "Ir4Si5(s)": -0.4, "Ir3Si4(s)": -0.16}}, {"dose": "SiH2Cl2", "gases_given_off_less_taken_up": {"HCl(g)": 64, "SiH2Cl2(g)": -35, "SiCl2(g)": 4.3, "H2(g)": 2.8, "SiHCl3(g)": 0.23, "SiCl4(g)": 0.0061}, "left_after_its_purge": {"Cl*": 5.1, "SiCl2*": 3.7, "SiCl*": 0.59, "Si*": 0.051}, "change_in_solids": {"Ir(s)": -23, "IrSi(s)": 20, "Ir3Si(s)": -2.0, "Ir4Si5(s)": 1.6, "Ir3Si4(s)": 0.66}}]}, "simulated_window_up_to_400_°C": {"rev-vdW-DF2": "300 to 325 °C", "r²SCAN+rVV10": "375 to 400 °C", "optB88-vdW": "300 to 350 °C", "RPBE": "none", "agreement": "The functionals disagree on whether there is one.", "rev-vdW-DF2, if every adsorbate crowds every other": "none", "rev-vdW-DF2, if a metal atom can join or leave the film with one halogen, as at a kink": "300 to 325 °C", "what the precursor's own deposition leaves of each window if its carbon can also become graphite with no barrier": {"rev-vdW-DF2": "300 to 325 °C", "r²SCAN+rVV10": "375 to 400 °C", "optB88-vdW": "300 to 350 °C"}, "self-limited growth, without the window's other conditions": {"rev-vdW-DF2": "150 to 325 °C", "r²SCAN+rVV10": "200 to 400 °C", "optB88-vdW": "125 and 175 to 350 °C", "RPBE": "275 to 400 °C"}}}